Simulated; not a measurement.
{"formula": "Ca3PdAu3", "space_group": "C2/m", "property": "plasma frequency and Fermi velocity", "method": {"name": "r²SCAN", "program": "The DFT code and BoltzTraP2 26.3.1", "known_error": "In our tests on 28 metals, its plasma frequencies missed the measured ones by 13% in the median and were mostly too high, most of all in the magnets Fe and FeSn, at 1.7 and 2.6 times the measured."}, "notes": ["BoltzTraP2 interpolated the bands from 1530 irreducible k-points. The sums over the Fermi surface are at 300 K, without spin–orbit coupling. The plasma frequency is Drude's, unscreened. All electrons are taken to have one mean free path λ, which isn't calculated. Correlations that make electrons heavier are left out."], "structure": {"cell": {"a": 10.882, "b": 4.128, "c": 15.375, "beta": 106.76}, "sites": [["Ca", "4i", 0.0282, 0, 0.389], ["Ca", "4i", 0.1084, 0, 0.9228], ["Ca", "4i", 0.2394, 0, 0.2379], ["Pd", "4i", 0.2785, 0, 0.6252], ["Au", "4i", 0.3664, 0, 0.4606], ["Au", "4i", 0.3866, 0, 0.9231], ["Au", "4i", 0.4865, 0, 0.7727]], "relaxed_in": "r²SCAN", "starting_structure": "a calculated one from the Alexandria database"}, "values": {"plasma_frequency_eV": 3.41, "rms_fermi_velocity_1e5_m_per_s": 5.84, "resistivity_times_mean_free_path_1e-16_ohm_m2": 26.9, "lowest_plasma_frequency_eV": 3.19, "highest_plasma_frequency_eV": 3.61, "resistivity_times_mean_free_path_along_best_axis_1e-16_ohm_m2": 24.8, "resistivity_times_mean_free_path_along_worst_axis_1e-16_ohm_m2": 31.7}, "ground_state": {"method": "r²SCAN", "program": "dft", "energy_above_hull_meV_per_atom": 26, "magnetic_order": "none"}, "notes_on_the_results": {"notes": ["The plasma frequency is 3.61 eV at 4° from [101], 3.42 along b and 3.19 at 16° from [10−1], with a root mean square of 3.41. On their own k-mesh, these sums have 0.31 states per eV and atom at the Fermi level.", "The resistivity times λ is 24.8 × 10⁻¹⁶ Ω m² at 6° from [101], 25.2 along b and 31.7 at 14° from [10−1], with a harmonic mean of 26.9."]}, "run_times": {"this_property": ["r²SCAN single point with band energies, 8 runs (14 atoms, 144 k-points): from 15 s (bands at 64 k-points) to 99 s (bands at 320 k-points) on 16 vCPUs, summing to 7.3 min.", "BoltzTraP2, band interpolation and Boltzmann transport, 4 runs (14 atoms, 7 bands): from 4 s (64 irreducible k-points) to 13 s (1,530 irreducible k-points) on 4 vCPUs (AMD EPYC), summing to 31 s.", "Together these used 2.0 vCPU-hours."]}}